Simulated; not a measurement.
{"formula": "LaRu2AlC", "space_group": "Cmcm", "property": "Bader charges", "method": {"name": "r²SCAN, with Bader's analysis of the density", "program": "our DFT code", "known_error": "In our tests on over 100 crystals, our DFT code's and VASP's mean charges of an element differed by 0.01 e in the median, and by about 0.3 e at most, in perchlorates, where our DFT code's match a calculation with all the electrons."}, "notes": ["A Bader charge is not an oxidation state: in a salt it's usually smaller, and in an alloy it also counts how the atoms share the space.", "Our own script averages the atoms' charges, and gives any maximum of the density on a bond between two like atoms of a non-metal or metalloid to those atoms.", "Electrons between the atoms, as in an electride, count as an atom's unless the density has a maximum there."], "values": {"mean_charges_e": {"La": 1.63, "Ru": -1.07, "Al": 1.54, "C": -1.04}, "mean_basin_volumes_Å3": {"La": 20.0, "Ru": 21.8, "Al": 8.1, "C": 12.1}}, "structure": {"cell": {"a": 4.144, "b": 11.217, "c": 7.218}, "sites": [["La", "4c", 0, 0.4461, 0.25], ["Ru", "8f", 0, 0.1621, 0.0592], ["Al", "4c", 0, 0.7246, 0.25], ["C", "4a", 0, 0, 0]], "relaxed_in": "r²SCAN", "starting_structure": "a calculated one from the Alexandria database"}, "ground_state": {"method": "r²SCAN", "program": "our DFT code", "energy_above_hull_meV_per_atom": 39, "magnetic_order": "none"}, "run_times": {"this_property": ["Our DFT code, r²SCAN single point with Bader charges (10 atoms, 540 k-points): 42 s on 4 vCPUs (AMD EPYC)."]}}